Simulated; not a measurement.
{"formula": "C15H9F9Sn", "space_group": "P-1", "property": "Bader charges", "method": {"name": "r²SCAN+rVV10, with Bader's analysis of the density", "program": "our DFT code", "known_error": "In our tests on over 100 crystals, our DFT code's and VASP's mean charges of an element differed by 0.01 e in the median, and by about 0.3 e at most, in perchlorates, where our DFT code's match a calculation with all the electrons."}, "notes": ["Sites are numbered by element in the order of the structure's list, and are given only where an element's atoms differ by 0.05 e or more.", "A Bader charge is not an oxidation state: in a salt it's usually smaller, and in an alloy it also counts how the atoms share the space.", "Our own script averages the atoms' charges, and gives any maximum of the density on a bond between two like atoms of a non-metal or metalloid to those atoms.", "The values leave out spin–orbit coupling.", "The remaining notes are on the crystal's structure and ground state.", "In a crystal of molecules, the gap in r²SCAN+rVV10 was typically 35 to 45% narrower than by G₀W₀ in our tests."], "values": {"mean_charges_e": {"Sn": 1.65, "C": 0.27, "H": 0.03, "F": -0.67}, "charges_of_unlike_sites_e": {"C1": -0.44, "C2": 0.65, "C3": 0.65, "C4": -0.45, "C5": 0.62, "C6": -0.2, "C7": 0.54, "C8": -0.45, "C9": 0.55, "C10": 0.65, "C11": 0.57, "C12": 0.6, "C13": 0.11, "C14": 0.09, "C15": 0.62}, "mean_basin_volumes_Å3": {"Sn": 17.9, "C": 9.7, "H": 6.7, "F": 15.3}}, "structure": {"cell": {"a": 6.756, "b": 11.099, "c": 11.065, "alpha": 64.4, "beta": 81.54, "gamma": 78.43}, "sites": [["Sn", "2i", 0.1008, 0.2753, 0.3957], ["C", "2i", 0.0907, 0.4724, 0.234], ["C", "2i", 0.0998, 0.8177, 0.0222], ["C", "2i", 0.1798, 0.7551, 0.9373], ["C", "2i", 0.178, 0.8016, 0.5226], ["C", "2i", 0.2197, 0.8138, 0.1155], ["C", "2i", 0.2347, 0.2771, 0.563], ["C", "2i", 0.2773, 0.3905, 0.5696], ["C", "2i", 0.3252, 0.1359, 0.3436], ["C", "2i", 0.3024, 0.1544, 0.6652], ["C", "2i", 0.3782, 0.6895, 0.9458], ["C", "2i", 0.3844, 0.3828, 0.6711], ["C", "2i", 0.4151, 0.1433, 0.7653], ["C", "2i", 0.42, 0.7497, 0.1258], ["C", "2i", 0.4587, 0.2584, 0.7703], ["C", "2i", 0.4966, 0.6891, 0.0382], ["H", "2i", -0.0211, 0.5473, 0.2553], ["H", "2i", 0.0555, 0.4677, 0.1432], ["H", "2i", 0.1468, 0.893, 0.4312], ["H", "2i", 0.24, 0.5017, 0.2187], ["H", "2i", 0.237, 0.8262, 0.5942], ["H", "2i", 0.2883, 0.1292, 0.2542], ["H", "2i", 0.3372, 0.0361, 0.4265], ["H", "2i", 0.289, 0.728, 0.4986], ["H", "2i", 0.4706, 0.1711, 0.324], ["F", "2i", 0.0646, 0.756, 0.8492], ["F", "2i", 0.0927, 0.1229, 0.9839], ["F", "2i", 0.137, 0.8696, 0.2], ["F", "2i", 0.2128, 0.5151, 0.4765], ["F", "2i", 0.2563, 0.0395, 0.67], ["F", "2i", 0.3113, 0.3714, 0.9581], ["F", "2i", 0.4174, 0.4967, 0.6738], ["F", "2i", 0.4522, 0.6263, 0.8665], ["F", "2i", 0.4778, 0.0215, 0.8606]], "relaxed_in": "r²SCAN+rVV10", "starting_structure": "a measured one from the Crystallography Open Database"}, "ground_state": {"method": "r²SCAN+rVV10", "program": "our DFT code", "energy_above_hull_meV_per_atom": 415, "magnetic_order": "none"}, "notes_on_the_results": {"notes": ["The remaining notes are on the crystal's structure and ground state.", "Its volume ends 6% smaller than in the measured structure from which it began. The calculation leaves out thermal and zero-point expansion."]}, "run_times": {"this_property": ["Our DFT code, r²SCAN+rVV10 single point with Bader charges (68 atoms, 60 k-points): 70 s on 16 vCPUs (Intel Xeon)."]}}